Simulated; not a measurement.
{"formula": "Na4AgCu3F12", "space_group": "Im-3", "property": "orbital make-up of the electronic states", "method": {"name": "r²SCAN+U (U = 3 eV on Cu), with Löwdin's projections of the states", "program": "our DFT code", "known_error": "In our tests on eleven compounds of Cr to Ni, VASP's U, which acts on other orbitals than our DFT code's, gave the d states 1 to 9 points more of the valence edge, in one made the lowest empty state another band's, and moved the d states' centre up by up to 0.4 eV and the anion's p down by up to 0.6 in the five where those were compared, while another choice of orbitals often changes a share by 10 to 60% of itself."}, "notes": ["Our DFT code projects the states on free atoms' orbitals, made orthogonal by Löwdin's method, and our own script averages over energy, so counts and shares are approximate.", "A shell's centre is the mean energy of the middle 80% of its filled states, over all its element's atoms, and its marks are the means around their 10% and 90% points. Its count includes its share of the bonds, so a formally empty shell has one too.", "What a shell has below the lowest energy that is counted, as in the 2s bands of N, O and F, is left out, so its count can be short.", "Energies are from the Fermi level, and states are counted down to −12 eV. A shell may have gaps between its marks, so its centre is a mean and needn't be a level. Weight in a distant band can pull a mark far out, and the centre too.", "The U lowers the filled states of the shell that it acts on and raises the empty ones, so these figures depend on its size.", "Densities of states are of both spins, and are converged to about 5%, except beside narrow peaks and in dips. Those at the Fermi level are averaged over about 0.1 eV, so beside a steep edge they take in its tail.", "The rest of the states lies in shells that aren't named, such as most elements' outer s, or in no orbital, as between the atoms. Most metals' empty p shells aren't projected on, so their neighbours' counts and shares take in part of that weight.", "The remaining notes are on the crystal's structure and ground state.", "r²SCAN+U can choose the wrong magnetic order, or give one to a crystal that really has none."], "caution": "The crystal's structure or ground state is in some doubt; see the notes after the results.", "values": {"filled_shells": {"Ag 4d": {"electrons_per_atom": 9.9, "centre_eV": -0.96, "lower_mark_eV": -1.9, "upper_mark_eV": -0.7}, "Cu 3d": {"electrons_per_atom": 9.0, "centre_eV": -3.16, "lower_mark_eV": -5.2, "upper_mark_eV": -1.3}, "F 2p": {"electrons_per_atom": 5.7, "centre_eV": -2.61, "lower_mark_eV": -4.5, "upper_mark_eV": -1.3}}, "states_at_the_fermi_level_per_eV_per_atom": 0.72, "mean_states_per_eV_per_atom_in_ranges_from_the_fermi_level": {"−1.5 to 0 eV": 0.82, "−0.3 to 0 eV": 0.34, "0 to 0.3 eV": 0.16, "0 to 1.5 eV": 0.031}, "shares_at_the_fermi_level_percent": {"F 2p": 63, "Cu 3d": 32, "Ag 4d": 3, "the rest": 2}, "states_at_the_fermi_level_per_eV_per_atom_of_its_element": {"Ag 4d": 0.43, "Cu 3d": 1.52, "F 2p": 0.75}}, "structure": {"cell": {"a": 7.958}, "sites": [["Na", "8c", 0.25, 0.25, 0.25], ["Ag", "2a", 0, 0, 0], ["Cu", "6b", 0, 0.5, 0.5], ["F", "24g", 0, 0.1586, 0.3306]], "relaxed_in": "r²SCAN+U (U = 3 eV on Cu)", "starting_structure": "a calculated one from the Alexandria database"}, "ground_state": {"method": "r²SCAN+U", "program": "our DFT code", "energy_above_hull_meV_per_atom": 100, "magnetic_order": "ferromagnetic", "kind_of_order_is_decided_in_this_method": false}, "notes_on_the_results": {"notes": ["Within 1.5 eV of the Fermi level the density of states, per eV and atom and averaged over about 0.1 eV, is highest (2.24) at the lower end of that range. Within 1.5 eV of the Fermi level it is lowest (0.000) at +1.40 eV.", "The remaining notes are on the crystal's structure and ground state.", "The magnetic order is undecided, since the lowest states are too close to rank with confidence.", "The electrons with a U may settle in several states, and this is the lowest that a search found in this cell.", "The ground state's Fermi level lies less than 0.1 eV above a gap of about 0.6 eV, with 2 electrons between them for every 20 atoms, and less than 0.1 eV below a gap of about 2.7 eV, with 1 hole between them for every 20 atoms. A functional without exact exchange, or a high symmetry, can spread out a carrier that the real crystal traps.", "The crystal comes out as a metal with its U, which suits insulators: a U favours moments, and an order of charges or orbitals that would open a gap can be missed."]}, "run_times": {"this_property": ["Our DFT code, r²SCAN+U single point with density of states (20 atoms, 7×7×7 k-mesh, 12×12×12 k-mesh for the density of states, spin-polarised): 89 s on 16 vCPUs (Intel Xeon)."]}}